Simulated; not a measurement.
{"formula": "Ni4Au2Si7", "space_group": "C2/m", "property": "surface energy and work function", "of": {"face": "(0 0 1)", "termination": "half a plane of Si, with Au at 0.70 Å beneath it as cut"}, "method": {"name": "r²SCAN on a slab", "program": "dft", "known_error": "In our r²SCAN tests, work functions were 0.2 eV too low on average and up to 0.7 (37 faces of 16 crystals), and five elements' mean surface energies within 21% of measurement; compounds' are untested."}, "notes": ["The slab has no spin, so any moment that Ni would take up at the face is left out.", "The surface stress is rough: in our test on one face of a metal, it went from 0.8 to 1.9 N/m with the mesh and the thickness.", "The cut leaves half of one plane on each side, and a face that ends in a whole plane can have very different values.", "The cut breaks 16.7 Au–Si (2.53 to 2.99 Å), 8.3 Au–Au (3.05 Å), 8.3 Ni–Au (2.68 Å), 8.3 Ni–Si (2.29 Å), 4.2 Ni–Ni (2.62 Å) and 4.2 Si–Si (2.64 Å) bonds per nm², for the two new faces together.", "The slab is bare and stoichiometric. A learned potential (PET-OMat) chose its cut and starting positions, from which r²SCAN relaxed it. A reconstruction may have been missed, and no other thickness was tried.", "The values leave out spin–orbit coupling."], "structure": {"cell": {"a": 12.775, "b": 3.757, "c": 7.938, "beta": 109.98}, "sites": [["Ni", "4i", 0.1552, 0, 0.588], ["Ni", "4i", 0.4943, 0, 0.8318], ["Au", "4i", 0.3066, 0, 0.9067], ["Si", "2a", 0, 0, 0], ["Si", "4i", 0.0051, 0, 0.3353], ["Si", "4i", 0.3345, 0, 0.5755], ["Si", "4i", 0.3468, 0, 0.2421]], "relaxed_in": "r²SCAN", "starting_structure": "a calculated one from the Materials Project", "slab": {"atoms": 52, "thickness_A": 14.9, "surface_cell": {"a": 6.66, "b": 7.51, "gamma": 73.6}}}, "values": {"surface_energy_J_per_m2": 1.62, "work_function_eV": 4.9, "tensile_surface_stress_averaged_over_directions_N_per_m": 0.5, "outer_atoms_move_out_from_slab_middle_A": {"Si": -0.16}}, "ground_state": {"method": "r²SCAN", "program": "dft", "energy_above_hull_meV_per_atom": 0, "magnetic_order": "none"}, "notes_on_the_results": {"notes": ["Another cut of this face gives 1.66 J/m², as the mean of its two sides."]}, "run_times": {"this_property": ["The learned potential PET-OMat, first guess at the structure, which DFT may not use (13 atoms): 8 s on 4 vCPUs (AMD EPYC).", "The learned potential PET-OMat, screening and relaxations of candidate slabs, 3 runs (at most 112 atoms): from 41 s (1 face) to 6.4 min (15 faces) on 16 vCPUs (Intel Xeon), summing to 9.3 min.", "r²SCAN relaxation in a fixed cell, 4 runs (cell with vacuum): from 32 s (26 atoms, 50 k-points, 5 steps) to 1.9 min (52 atoms, 30 k-points, 5 steps) on 16 vCPUs (AMD EPYC), summing to 5.2 min.", "r²SCAN single point, 8 runs: from 26 s (26 atoms, 105 k-points, cell with vacuum) to 2.6 min (52 atoms, 72 k-points, cell with vacuum) on 16 vCPUs (AMD EPYC), summing to 11 min.", "Together these used 6.8 vCPU-hours.", "These runs were for 4 cuts of its faces together."]}}